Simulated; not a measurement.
{"formula": "AgAlSe2", "space_group": "I-42d", "property": "relaxed structure and ground state", "method": {"name": "vdW-DF2", "program": "VASP 6.6.1", "in_general": "The crystal is relaxed with density functional theory in VASP, a plane-wave PAW code, using vdW-DF2, a nonlocal van der Waals functional, with spin. DFT starts from a learned potential's guess (PET-MAD or PET-OMat) where that lies near the starting structure, and from the starting structure too where the guess goes far. A few collinear magnetic orders are tried wherever a moment survives, and the relaxation keeps the starting symmetry unless such an order lowers it. All this is at 0 K, for perfectly ordered crystals, without zero-point energy, spin–orbit coupling or a Hubbard U. VASP gives the energies, forces and stresses, and our own optimiser moves the atoms and the cell, with the stress corrected for the finite cutoff."}, "structure": {"cell": {"a": 6.231, "c": 11.243}, "sites": [["Ag", "4a", 0, 0, 0], ["Al", "4b", 0, 0, 0.5], ["Se", "8d", 0.2933, 0.25, 0.125]], "relaxed_in": "vdW-DF2", "starting_structure": "a measured one from the Crystallography Open Database", "before_relaxation": {"space_group": "I-42d", "cell": {"a": 5.956, "c": 10.75}, "sites": [["Ag", "4a", 0, 0, 0], ["Al", "4b", 0, 0, 0.5], ["Se", "8d", 0.27, 0.25, 0.125]]}}, "values": {"volume_Å3_per_atom": 27.28, "density_g_per_cm3": 4.46, "formation_energy_eV_per_atom": -0.727, "band_gap_eV": 0.83, "least_direct_gap_eV": 0.83, "magnetic_order": "none"}, "measured": ["Measured at an unlisted temperature: a = 5.956 Å and c = 10.750 Å (Hahn et al., Zeitschrift für anorganische und allgemeine Chemie, 1953; COD 1509160). The relaxed volume is 14.5% larger. In the measured cell, the relaxed fractional coordinates put every atom within 0.14 Å of its measured place."], "notes_on_the_results": {"notes": ["Relaxed AgAlSe₂: space group I-42d, 8 atoms in the primitive cell, 27.28 Å³ per atom, 4.46 g/cm³", "Neighbours: Ag has 4 Se at 2.78 Å [AgSe₄ tetrahedron, angles 105 to 119°]. Al has 4 Se at 2.46 Å [AlSe₄ tetrahedron]. Se has 2 Al at 2.46 Å (117° apart) and 2 Ag at 2.78 Å.", "Formation energy: −0.727 eV per atom, from fcc Ag (space group Fm-3m), fcc Al (space group Fm-3m) and trigonal Se (space group P3_121).", "Magnetism: no moments survive from a start with parallel spins.", "Band gap (vdW-DF2): 0.83 eV, direct, at Γ."]}, "run_times": {"this_calculation": ["VASP, vdW-DF2 single point, 3 runs (8 atoms): from 36 s (3×3×3 k-mesh, spin-polarised, light settings) to 47 s (5×5×5 k-mesh) on 16 vCPUs, summing to 2.1 min.", "The learned potential PET-OMat, finite-difference Hessian to precondition DFT's relaxation (8 atoms): 9 s on 4 vCPUs (Intel Xeon).", "VASP, vdW-DF2 relaxation (8 atoms, 75 k-points, 3 steps): 1.7 min on 16 vCPUs (AMD EPYC).", "VASP, vdW-DF2 single point with band energies (8 atoms, 5×5×5 k-mesh, bands at 91 k-points): 1.8 min on 16 vCPUs (AMD EPYC).", "Together these used 91 vCPU-minutes."]}}